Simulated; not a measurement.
{"material": "amorphous Al₆₇B₃₃ oxynitride with 24% N", "nominal_atomic_percent": {"Al": 28.64, "B": 14.11, "N": 13.74, "O": 43.51}, "how_its_cells_were_made": "The learned potential PET-MAD-S 1.6 cooled 6 melts of about 101 atoms (starting temperature 3200 to 4000 K) at 88 to 110 K/ps, with its pressure corrected to DFT's, to 45% of their starting temperature, and then to 300 K in a few ps. VASP, in r²SCAN+rVV10 without spin, then relaxed each glass's atoms and volume at 0 K. Springs kept the hot anions from pairing. So fast a quench leaves more disorder than a real glass has, and the composition may really crystallise or unmix.", "caution": "Some of these results are doubtful; see the notes after them.", "cell": "Number 2 of 6. One cell's values scatter about the glass's.", "atoms_in_the_cell": {"Al": 30, "B": 14, "N": 14, "O": 45}, "structure": {"method": "A learned potential's quench, last relaxed in r²SCAN+rVV10 by our DFT code.", "cubic_cell_side_angstrom": 10.748, "positions_angstrom": {"Al": [[4.25, 6.42, 4.58], [9.24, 0.01, 8.71], [5.5, 3.74, 2.92], [10.37, 9.64, 6.21], [10.53, 5.41, 3.14], [5.32, 6.99, 1.65], [0.47, 2.93, 5.24], [5.59, 4.24, 0.35], [6.82, 0.57, 6.91], [1.78, 3.94, 7.46], [1.05, 1.24, 7.97], [7.98, 5.49, 9.31], [8.03, 10.23, 4.11], [3.63, 5.97, 9.83], [4.05, 1.59, 7.62], [7.67, 5.44, 6.77], [2.4, 8.01, 6.64], [9.01, 7.34, 4.94], [9.21, 2.82, 7.53], [1.35, 8.02, 4.18], [3.98, 9.26, 3.5], [2.17, 0.02, 5.53], [7.97, 2.28, 4.7], [10.28, 1.52, 10.51], [5.12, 0.96, 4.53], [6.32, 3.28, 8.38], [8.17, 8.38, 8.24], [3.71, 3.3, 4.93], [7.68, 5.9, 1.69], [5.02, 1.48, 0.17]], "B": [[9.87, 1.97, 2.3], [2.04, 9.81, 1.79], [4.37, 9.87, 6.47], [1.35, 6.42, 8.65], [2.19, 0.96, 10.71], [5.05, 5.73, 7.16], [10.71, 0.61, 4.05], [6.14, 10.48, 1.86], [3.68, 2.89, 9.66], [7.93, 7.86, 0.24], [7.54, 8.59, 2.62], [1.23, 6.02, 0.52], [9.59, 9.27, 10.44], [8.3, 3.78, 3.08]], "N": [[3.25, 1.86, 10.68], [7.97, 8.43, 3.92], [7.09, 7.72, 1.57], [5.04, 2.22, 9.11], [5.93, 5.25, 1.82], [2.24, 9.03, 2.9], [8.81, 2.45, 3.09], [1.0, 1.2, 4.81], [6.96, 0.72, 5.03], [3.98, 10.29, 5.1], [1.76, 6.16, 10.06], [8.84, 4.99, 2.63], [1.27, 9.15, 5.68], [1.97, 10.59, 0.76]], "O": [[4.09, 5.87, 8.1], [5.19, 6.47, 6.04], [4.32, 4.74, 4.08], [9.72, 10.53, 4.71], [9.19, 8.35, 6.47], [7.37, 8.39, 9.86], [2.24, 3.62, 5.81], [0.42, 4.13, 4.04], [2.66, 7.06, 5.07], [5.15, 0.04, 7.23], [8.64, 4.43, 7.99], [10.61, 7.05, 4.03], [4.68, 7.59, 3.27], [4.42, 6.97, 0.2], [10.21, 2.52, 1.1], [1.61, 7.61, 8.11], [5.92, 0.07, 0.61], [0.4, 2.79, 7.34], [0.82, 5.88, 1.7], [2.52, 0.69, 7.21], [8.42, 5.8, 5.35], [4.0, 4.25, 10.28], [3.91, 8.77, 7.05], [9.34, 1.81, 9.02], [9.25, 8.43, 0.67], [10.52, 0.11, 7.47], [7.03, 3.64, 3.91], [10.49, 0.79, 2.72], [1.1, 1.25, 9.73], [2.89, 3.0, 8.42], [7.82, 10.19, 7.81], [0.97, 5.36, 7.91], [6.77, 4.3, 9.78], [6.04, 4.68, 7.23], [4.6, 2.23, 6.05], [4.49, 2.34, 3.6], [9.32, 2.69, 5.76], [9.7, 8.94, 9.09], [7.35, 2.19, 7.43], [5.66, 2.75, 1.26], [7.42, 10.09, 2.34], [9.57, 10.66, 10.55], [5.15, 10.45, 2.85], [8.32, 6.26, 0.05], [7.65, 6.69, 8.02]]}}, "density": {"method": "The volume that VASP's r²SCAN+rVV10 gave after the learned potential's quench.", "known_error": "It was 4% from the measured density (root mean square) in 45 oxide glasses and dense films.", "g_per_cm3": 2.51}, "thermal_conductivity": {"method": "Calculated by the harmonic theory of Allen and Feldman, in r²SCAN+rVV10 without spin, by our plane-wave PAW DFT code. That relaxed the cell's atoms again at its volume, to 0.003 eV/Å, and found its force constants by perturbation theory, at 500 eV and Γ. They were interpolated to 4×4×4 wavevectors, with the long-ranged forces of the Born charges. A mode's diffusivity sums its couplings to the others by the heat flux, and we gave that sum's delta function a Gaussian's standard deviation of 1.6 meV, which is four spacings of the lower half of the modes. The modes have Bose–Einstein statistics, and the structure is frozen at every temperature. Anharmonicity, the long free paths of sound waves, any electrons' heat and a film's interfaces are left out.", "known_error": "It usually reads low, and it failed its check on films. For about 55 bulk oxide glasses at room temperature, it gave a median 0.8 of the measured value, and 0.65 to 1.1 for eight in ten. About a quarter of those were measured as diffusivities, which we multiplied by our own heat capacities. For 19 oxide and nitride films the median was 0.8 too, but that range was 0.5 to 1.6, and it predicted the changes between one laboratory's films no better than assuming none. In–Zn and In–Ga–Zn oxides read 0.45 to 0.75, and no oxide of Hf or Zr could be checked. Other temperatures are nearly unchecked, and the cold values can be much lower still, as Si₃N₄'s was at 100 K.", "at_300_k_w_per_m_k": 0.966, "along_x_y_and_z_at_300_k_w_per_m_k": [0.868, 0.986, 1.04], "by_temperature_w_per_m_k": {"100 K": 0.408, "150 K": 0.612, "200 K": 0.766, "250 K": 0.88, "300 K": 0.966, "400 K": 1.08, "500 K": 1.15, "600 K": 1.19}}, "dielectric_response": {"method": "Perturbation theory in r²SCAN+rVV10 by our DFT code, on a shifted 2×2×2 mesh, with the ions' part from the harmonic modes at Γ. One soft mode can dominate that part in a cell.", "known_error": "These weren't themselves checked against measurements. In 356 oxide cells both constants were a median 2% above those of a method in VASP, whose static constant erred by about 25% against measured oxides. That one was 1.6 to 1.8 times too high for five of nine films with much La or Zr, and only 0.4 to 0.6 of the four highest measured constants, those of Nb₂O₅, SrTa₂O₆, LaLuO₃ and a bismuth borate.", "electronic_dielectric_constant": 2.74, "static_dielectric_constant": 6.02, "mean_born_charges_e": {"Al": 2.65, "B": 2.07, "N": -2.06, "O": -1.77}}, "notes_on_the_results": {"caution": ["In this cell, as last relaxed in r²SCAN+rVV10 by our DFT code, boron has only two neighbours within 2 Å at 2 of 14 sites. The learned potential's fast quench often leaves such atoms, which a real glass needn't have. In r²SCAN+rVV10, cells with them typically have a harmonic mode at 1,800 to 2,100 cm⁻¹, which cells without them lack."]}, "run_times": ["r²SCAN+rVV10 relaxation, perturbation theory with a field and Allen–Feldman sums in our DFT code (103 atoms): 341 s on 16 vCPUs (AMD EPYC)."]}